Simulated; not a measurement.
{"formula": "Ni(SO4)2", "space_group": "R3", "property": "magnetic ground state among collinear orders", "method": {"name": "r²SCAN+U (U = 2.4 eV on Ni)", "program": "dft", "known_error": "On oxides and halides with a U in our tests, it told rightly whether a magnet has a net moment or is an antiferromagnet in 158 of 184, missed measured ordered moments by 0.3 μB on average, and gave an order to 10 of 11 that really have none. Its competing phases and elements may have used any of our builds. Put on one zero, their energies agreed within 0.13 meV per atom in nine of ten, but about one magnetic run in fifty ended in another state."}, "notes": ["The moments are spins alone, and a site's is that within a sphere whose radius is about 0.4 of its atom's shortest bond.", "A label such as Ni1 counts that element's sites, in the structure's order.", "In our tests on oxides, the gap in r²SCAN with a U missed measured ones by 0.5 eV on average, and was about as often too wide as too narrow."], "caution": "Some of these results are doubtful; see the notes after them.", "values": {"magnetic_order": "ferrimagnetic", "kind_of_order_is_decided_in_this_method": true, "net_moment_μB_per_formula_unit": 2.67, "magnetisation_T": 0.2, "site_moments_μB": {"Ni1": 1.78, "Ni2": 1.82, "Ni3": -1.73, "O3": 0.05, "O4": 0.42, "O5": 0.28, "O6": 0.29, "O7": 0.41, "O8": 0.09}, "list_of_orders": [{"order": "the ground state's order (spins opposed in none of the Ni1–Ni2 pairs at 4.62 Å, all of the Ni2–Ni3 pairs at 4.98 Å and none of the Ni1–Ni2 pairs at 5.62 Å)", "energy_meV_per_magnetic_atom": -10.1}, {"order": "spins opposed in all of the Ni1–Ni2 pairs at 4.62 Å, all of the Ni2–Ni3 pairs at 4.98 Å and none of the Ni1–Ni2 pairs at 5.62 Å", "energy_meV_per_magnetic_atom": -4.2}, {"order": "spins opposed in none of the Ni1–Ni2 pairs at 4.62 Å, 2/3 of the Ni2–Ni3 pairs at 4.98 Å and 1/3 of the Ni1–Ni2 pairs at 5.62 Å", "energy_meV_per_magnetic_atom": -3.7}, {"order": "parallel spins", "energy_meV_per_magnetic_atom": 0}]}, "structure": {"cell": {"a": 8.414, "c": 22.317}, "sites": [["Ni", "3a", 0, 0, 0], ["Ni", "3a", 0, 0, 0.2063], ["Ni", "3a", 0, 0, 0.4924], ["S", "9b", 0.0073, 0.7102, 0.597], ["S", "9b", 0.019, 0.2945, 0.0986], ["O", "9b", 0.0077, 0.799, 0.5413], ["O", "9b", 0.0313, 0.2056, 0.4368], ["O", "9b", 0.0884, 0.2282, 0.0507], ["O", "9b", 0.1029, 0.2555, 0.7585], ["O", "9b", 0.1265, 0.47, 0.8243], ["O", "9b", 0.1589, 0.7032, 0.9273], ["O", "9b", 0.1688, 0.7451, 0.3142], ["O", "9b", 0.1917, 0.7492, 0.612]], "relaxed_in": "r²SCAN+U (U = 2.4 eV on Ni)", "starting_structure": "a calculated one from the Materials Project"}, "ground_state": {"method": "r²SCAN+U", "program": "dft", "energy_above_hull_meV_per_atom": 167}, "notes_on_the_results": {"notes": ["By their coarse meshes of k-points, the list's energies can be several meV off.", "Spins are parallel out to 4.60 Å, and opposed in all of the Ni2–Ni3 pairs at 4.97 Å and in none of the Ni1–Ni2 pairs at 5.62 Å.", "This is the lowest state found from 17 collinear starts. The list's distances and energies, per Ni, are from rougher runs with fewer k-points, on the structure relaxed from parallel spins. With the two compared states relaxed and with the full k-points, this state lies 11.8 meV per Ni below parallel spins. The list leaves out further states, from −1.1 up.", "The electrons with a U may settle in several states, and this is the lowest that a search found in this cell."]}}